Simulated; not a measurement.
{"formula": "CaGaGe3", "space_group": "P2_1/m", "property": "orbital make-up of the electronic states", "method": {"name": "r²SCAN, with Löwdin's projections of the states", "program": "our DFT code", "known_error": "In our tests on 61 crystals, our DFT code and VASP agreed within 0.05 eV on a centre and 1 point on a share nine times in ten, but another choice of orbitals often changes a share by 10 to 60% of itself, and typically moves a centre by 0.1 eV, or by 0.3 for an early metal's d and 0.7 for a metal's p."}, "notes": ["Our DFT code projects the states on free atoms' orbitals, made orthogonal by Löwdin's method, and our own script averages over energy, so counts and shares are approximate.", "A shell's centre is the mean energy of the middle 80% of its filled states, over all its element's atoms, and its marks are the means around their 10% and 90% points. Its count includes its share of the bonds, so a formally empty shell has one too.", "Energies are from the Fermi level, and states are counted down to −17 eV. A shell may have gaps between its marks, so its centre is a mean and needn't be a level. Weight in a distant band can pull a mark far out, and the centre too.", "Densities of states are of both spins, and are converged to about 5%, except beside narrow peaks and in dips. Those at the Fermi level are averaged over about 0.1 eV, so beside a steep edge they take in its tail.", "The rest of the states lies in shells that aren't named, such as most elements' outer s, or in no orbital, as between the atoms. Most metals' empty p shells aren't projected on, so their neighbours' counts and shares take in part of that weight.", "The empty d shell of Ca is projected on for the shares, and not for the counts.", "The d shell of Ca is wide enough to take in part of the neighbours' states, so its weight at the Fermi level can be too high."], "structure": {"cell": {"a": 4.258, "b": 8.208, "c": 6.758, "beta": 106.62}, "sites": [["Ca", "2e", 0.0033, 0.25, 0.0062], ["Ga", "2e", 0.2923, 0.25, 0.5969], ["Ge", "2e", 0.6949, 0.25, 0.3899], ["Ge", "4f", 0.4635, 0.0034, 0.8132]], "relaxed_in": "r²SCAN", "starting_structure": "a calculated one from the Alexandria database"}, "values": {"filled_shells": {"Ga 4s": {"electrons_per_atom": 1.1, "centre_eV": -7.43, "lower_mark_eV": -11.1, "upper_mark_eV": -3.2}, "Ga 4p": {"electrons_per_atom": 2.1, "centre_eV": -4.34, "lower_mark_eV": -10.3, "upper_mark_eV": -1.5}, "Ge 4s": {"electrons_per_atom": 1.4, "centre_eV": -9.14, "lower_mark_eV": -11.6, "upper_mark_eV": -4.4}, "Ge 4p": {"electrons_per_atom": 3.0, "centre_eV": -3.35, "lower_mark_eV": -8.2, "upper_mark_eV": -1.0}}, "states_at_the_fermi_level_per_eV_per_atom": 0.2, "mean_states_per_eV_per_atom_in_ranges_from_the_fermi_level": {"−1.5 to 0 eV": 0.27, "−0.3 to 0 eV": 0.2, "0 to 0.3 eV": 0.22, "0 to 1.5 eV": 0.39}, "shares_at_the_fermi_level_percent": {"Ge 4p": 61, "Ca 3d": 19, "Ge 4s": 7, "Ga 4p": 7, "Ga 4s": 3, "the rest": 3}, "states_at_the_fermi_level_per_eV_per_atom_of_its_element": {"Ca 3d": 0.19, "Ga 4s": 0.032, "Ga 4p": 0.069, "Ge 4s": 0.025, "Ge 4p": 0.2}}, "ground_state": {"method": "r²SCAN", "program": "our DFT code", "energy_above_hull_meV_per_atom": 112, "magnetic_order": "none"}, "notes_on_the_results": {"notes": ["Within 1.5 eV of the Fermi level the density of states, per eV and atom and averaged over about 0.1 eV, is highest (0.72) at +1.40 eV. Within 1.5 eV of the Fermi level it is lowest (0.20) at −0.05 eV."]}, "run_times": {"this_property": ["Our DFT code, r²SCAN single point with density of states, 2 runs (10 atoms, 270 k-points, 1,280-point k-mesh for the density of states): 27 to 77 s each on 16 vCPUs.", "Of these, the runs added for the analysis of the shells (methods run: r²SCAN) used 7.2 vCPU-minutes.", "Of these, the runs added for the analysis of the Fermi level (methods run: r²SCAN) used 21 vCPU-minutes.", "A calculation may also rest on runs that weren't added for it."]}}